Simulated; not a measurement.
{"formula": "C4H8N10O6", "space_group": "P-1", "property": "band gap", "method": {"name": "HSE06, without phonons or spin–orbit coupling, but for the values that name the coupling", "program": "dft", "known_error": ""}, "notes": ["Coordinates of k are in the reciprocal axes of the conventional cell."], "structure": {"cell": {"a": 7.334, "b": 8.425, "c": 9.801, "alpha": 72.76, "beta": 82.6, "gamma": 66.69}, "sites": [["C", "2i", 0.0195, 0.1595, 0.2238], ["C", "2i", 0.0386, 0.812, 0.6348], ["C", "2i", 0.0701, 0.7195, 0.9073], ["C", "2i", 0.2228, 0.5431, 0.9358], ["H", "2i", 0.2103, 0.6077, 0.3638], ["H", "2i", 0.2827, 0.4951, 0.233], ["H", "2i", 0.2809, 0.1187, 0.7051], ["H", "2i", 0.3432, 0.384, 0.4023], ["H", "2i", 0.4481, 0.5267, 0.3127], ["H", "2i", 0.4414, 0.1479, 0.7966], ["H", "2i", 0.4538, 0.9398, 0.8125], ["H", "2i", 0.4781, 0.9469, 0.3401], ["O", "2i", 0.0135, 0.2447, 0.86], ["O", "2i", 0.0389, 0.2407, 0.5641], ["O", "2i", 0.1766, 0.0329, 0.0598], ["O", "2i", 0.2669, 0.1656, 0.405], ["O", "2i", 0.3142, 0.7353, 0.4867], ["O", "2i", 0.3292, 0.8165, 0.6738], ["N", "2i", 0.0243, 0.205, 0.9895], ["N", "2i", 0.0905, 0.1998, 0.4486], ["N", "2i", 0.1625, 0.0154, 0.2015], ["N", "2i", 0.2351, 0.7861, 0.5939], ["N", "2i", 0.2922, 0.4393, 0.0657], ["N", "2i", 0.307, 0.4582, 0.8344], ["N", "2i", 0.3183, 0.5053, 0.3291], ["N", "2i", 0.4229, 0.2861, 0.0429], ["N", "2i", 0.4223, 0.0666, 0.7427], ["N", "2i", 0.4311, 0.2977, 0.9056]], "relaxed_in": "r²SCAN+rVV10", "starting_structure": "a measured one from the Crystallography Open Database"}, "values": {"band_gap_eV": 3.24, "gap_type": "direct", "valence_top_at": "zone-boundary point k = (0.5, 0, 0)", "conduction_bottom_at": "zone-boundary point k = (0.5, 0, 0)", "least_direct_gap_eV": 3.24, "band_gap_with_spin_orbit_eV": 3.24}, "ground_state": {"method": "r²SCAN+rVV10", "program": "dft", "energy_above_hull_meV_per_atom": 534, "band_gap_eV": 2.41, "magnetic_order": "none"}, "notes_on_the_results": {"notes": ["Spin–orbit coupling doesn't change the gap in r²SCAN on this structure, and so is taken not to change HSE06's.", "The remaining notes are on the crystal's structure and ground state.", "Another structure of this formula, in space group P2_1/c, made of separate C₄H₄O₄N₁₀ and H₂O groups, lies 147 meV per atom below the crystal."]}, "run_times": {"this_property": ["HSE06 single point with band energies (56 atoms, 18 k-points, bands at 7 k-points): 32 s on 32 vCPUs (Intel Xeon).", "r²SCAN single point, 2 runs (56 atoms): 7 s (18 k-points) and 14 s (80 k-points) on 16 vCPUs (AMD EPYC).", "r²SCAN single point with band energies, 3 runs (56 atoms, 18 k-points): from 9 s (bands at 15 k-points) to 25 s (bands at 86 k-points) on 16 vCPUs (AMD EPYC), summing to 50 s.", "r²SCAN+SOC single point with band energies (56 atoms, 18 k-points, with a search for the band edges over many further k-points): 21 s on 16 vCPUs (AMD EPYC).", "Together these used 42 vCPU-minutes.", "Of these, the runs added for a study of the band edges with spin–orbit coupling (methods run: r²SCAN, r²SCAN+SOC) used 25 vCPU-minutes.", "A calculation may also rest on runs that weren't added for it."]}}